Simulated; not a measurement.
{"formula": "GeSiO4", "space_group": "P3_121", "property": "point defect", "of": {"defect": "P on Si's site"}, "method": {"name": "HSE06 supercell at one k-point, with the atoms held where r²SCAN left them after a search in PBEsol, and corrected for its size", "program": "VASP 6.6.1, with our DFT code for the band gap and the permittivities, and pydefect 0.10.1 for the correction", "known_error": "Twenty donors' levels were 0.13 eV from measured ones on average, but the eight deeper than 0.1 eV were 0.3 off and the worst 1.2."}, "notes": ["Charges from +1 to −1 were calculated, in a supercell of 72 atoms whose images lie 9.9 Å apart. There, at one mean-value k-point, away from Γ, VASP relaxed ten defect structures with PBEsol, and then, with r²SCAN, the best at each charge that the defect held. A relaxation stops, often at its first step in the second functional, once it is predicted to gain under 4 meV more in the first or 8 meV in the second, and that gain is counted. One that runs out of steps may have up to 50 meV left. The size correction (after Kumagai and Oba) uses a static permittivity of 5.1 to 5.3 by axis.", "Only the nearest neighbours are listed, so longer bonds may be left out.", "The remaining notes are on the crystal's structure and ground state.", "The gap in r²SCAN is typically 20 to 30% too narrow, by our tests."], "caution": "Some of these results are doubtful; see the notes after them.", "values": {"host_band_gap_eV": 6.5, "stable_charges": [1, -1], "transition_levels": [{"charges": "+1/-1", "above_valence_band_eV": 5.51, "below_conduction_band_eV": 1.0}]}, "structure": {"cell": {"a": 4.95, "c": 11.063}, "sites": [["Ge", "3a", 0.4577, 0, "1/3"], ["Si", "3b", 0.4588, 0, "5/6"], ["O", "6c", 0.1063, 0.7015, 0.2791], ["O", "6c", 0.1254, 0.7195, 0.7867]], "relaxed_in": "r²SCAN", "starting_structure": "an ordered model of a disordered alloy, made by putting other elements into a structure from the Materials Project or the Crystallography Open Database and relaxing it with the learned potential PET-OMat"}, "ground_state": {"method": "r²SCAN", "program": "our DFT code", "energy_above_hull_meV_per_atom": 41, "magnetic_order": "none"}, "notes_on_the_results": {"notes": ["VASP then ran HSE06 on three of the defect's structures and on the perfect cell, with the atoms held. Those are the states that were stable in r²SCAN or might become so, and the hybrid hasn't tested any other charge. The valence-band top is the perfect cell's highest level, moved by r²SCAN's step from its k-point to the true top, and the gap of 6.5 eV is HSE06's by our DFT code.", "As the Fermi level rises through the gap, the defect's charge goes from +1 to −1. (+1/−1) lies 5.51 eV above the valence-band top and 1.00 eV below the conduction-band bottom. It takes more than one electron at once (negative U), and there the charge 0 lies 0.26 eV higher.", "Counting from the valence-band top, the study from r²SCAN's energies, in the same gap, has (+1/−1) at 5.44 eV.", "At a charge of +1, it has 4 O at 1.54 Å, where Si had 4 O at 1.62 Å. At a charge of −1, it has 4 O at 1.57 to 1.63 Å, where Si had 4 O at 1.62 Å, and lies 0.3 Å off the site, and one O atom has moved 1.2 Å off its site.", "HSE06 often makes so wide a gap too narrow, by a few tenths of an eV or, in the widest, by over 2 eV, so levels may lie further from one edge or both than is given, and one just inside the true gap may be missed."]}, "run_times": {"this_property": ["Our DFT code, r²SCAN single point (18 atoms, 50 k-points): 7 s on 4 vCPUs (AMD EPYC).", "Our DFT code, HSE06 single point with band energies (18 atoms, 36 k-points, bands at 1 k-point): 31 s on 16 vCPUs (AMD EPYC).", "Our DFT code, r²SCAN single point with band energies (18 atoms, 108 k-points, bands at 4 k-points): 14 s on 4 vCPUs (AMD EPYC).", "Our DFT code, r²SCAN DFPT Γ-point phonons, permittivity and Born charges with their ground state (18 atoms, 50 k-points, 50-point k-mesh for the density and further k-points of its own for the field's response): 34 s on 16 vCPUs (AMD EPYC).", "pydefect, finite-size charge corrections, 11 runs: 2 s each on 4 vCPUs, summing to 22 s.", "Its runs, timed or not, include those on the perfect crystal, and the semilocal search for the defect's structures."]}}